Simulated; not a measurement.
{"material": "amorphous Sn₄₈Zn₃₄W₁₈ oxide", "family": "amorphous oxide semiconductors", "design": {"base": "Sn", "second": "W", "second_percent": 18, "third": "Zn", "third_percent": 34, "fourth": null, "fourth_percent": 0}, "nominal_atomic_percent": {"O": 64.79, "Sn": 16.9, "W": 6.34, "Zn": 11.97}, "method": "One cell of this glass, which learned potentials quenched from the melt and DFT then relaxed. One cell's values scatter about the glass's. Springs kept the hot anions from pairing. So fast a quench leaves more disorder than a real glass has, and the composition may really crystallise or unmix. VASP then calculated the cells in r²SCAN+rVV10 at one k-point, without spin. A cell counts as relaxed if no force is over 0.15 eV/Å. A learned potential proposes how the ions follow a strain or a field, and directions in which it slides are pinned. That can leave one cell's modulus a fifth too high. The moduli are Voigt's averages, an upper bound. Neighbours are counted within 1.32 times the cation's usual distance to its three nearest anions, and their means are over the cations. The mean bond length averages each kind of bond's median. The formation energy is from the elements' crystals and molecules, whose runs had their own cutoff and k-meshes, with no correction. The electrons' responses are plain r²SCAN's. ε∞ is from our DFT code, by perturbation theory on a 3×3×3 mesh, with the cells as VASP had relaxed them. The ions' part of κ is VASP's, with Born charges from a finite field at one k-point. The spectrum is VASP's, of independent electrons on a 3×3×3 mesh, with the empty bands raised by HSE06's shift. Tauc's line is fitted where α is 30,000 to 200,000 per cm, and no gap is given where it ends well below the cells' lowest transitions. The index is at 633 nm, from our DFT code's ε∞, with that spectrum's dispersion.", "check_against_measurements": {"summary": "Against measurements on dense films and bulk glasses of oxides and oxynitrides, this method's mean error, and its root-mean-square error in a change, were: density 1% low and 5% (45 cases); Young's modulus 18% low and 21% (29 cases); index 1% high and 3% (34 cases); dielectric constant κ 3% low and 37% (76 cases); Tauc gap 13% low and 23% (31 cases, and 1 with no value). Over amorphous materials of all sorts, they were 1% high and 2% for 50 bond lengths, and 1% high and 13% for 53 coordination numbers. No formation energy or thermal conductivity was compared. Those cases had ε∞ from VASP's finite field at one k-point, so the index and κ with our DFT code's ε∞ haven't been compared with measurements.", "properties": {"density": {"bar": "met", "least_change_taken_as_resolved": "12%"}, "Young's modulus": {"bar": "missed, with an error in a change of 21% (23% among films), against a bar of 11% and 64% for predicting no change", "least_change_taken_as_resolved": "26%"}, "refractive index": {"bar": "missed, with an error in a change of 4.1% among films, against a bar of 3.5% and 19% for predicting no change", "least_change_taken_as_resolved": "7%"}, "dielectric constant κ": {"bar": "missed, with an error in a change of 37% (45% among films), against a bar of 15% and 90% for predicting no change", "least_change_taken_as_resolved": "57%"}, "mean bond length": {"bar": "missed, with an error in a change of 2.7% among films, against a bar of 2% and 22% for predicting no change", "least_change_taken_as_resolved": "4%"}, "mean coordination number": {"bar": "missed, with an error in a change of 13% (15% among films), against a bar of 10% and 69% for predicting no change", "least_change_taken_as_resolved": "17%"}}}, "atoms_in_the_cell": {"O": 67, "Sn": 17, "W": 7, "Zn": 12}, "density_g_per_cm3": 6.38, "youngs_modulus_gpa": 96.43, "mean_coordination": 5.222, "mean_bond_length_angstrom": 2.005, "formation_energy_ev_per_atom": -1.825, "static_dielectric_constant": 13.547, "refractive_index": 2.092, "tauc_gap_ev": 3.174, "bulk_modulus_gpa": 74.759, "shear_modulus_gpa": 37.521, "electronic_dielectric_constant": 4.173, "hse06_gap_between_levels_at_gamma_ev": 2.92, "failures": [], "structure_from_the_learned_potential": {"cubic_cell_side_angstrom": 11.063, "positions_angstrom": {"O": [[6.138, 2.11, 6.708], [9.536, 10.256, 5.856], [3.837, 1.338, 8.371], [4.02, 3.188, 3.061], [7.549, 3.033, 3.823], [8.353, 4.132, 1.258], [1.822, 5.952, 1.829], [3.531, 4.669, 0.416], [3.463, 5.705, 6.593], [5.713, 4.631, 5.426], [0.574, 1.871, 4.884], [7.204, 10.624, 4.338], [8.669, 0.92, 1.783], [8.566, 1.69, 5.906], [1.493, 2.918, 10.337], [5.528, 3.653, 9.039], [1.029, 10.085, 0.825], [10.312, 3.786, 9.217], [5.988, 1.276, 1.956], [10.306, 3.997, 5.603], [3.948, 10.147, 0.643], [5.482, 10.512, 6.357], [6.771, 5.828, 2.516], [8.069, 2.351, 10.34], [10.869, 4.88, 0.561], [6.076, 8.071, 5.04], [0.945, 4.949, 7.638], [10.603, 7.796, 11.062], [7.694, 9.089, 7.514], [7.923, 3.807, 7.678], [9.388, 7.846, 5.043], [2.927, 8.406, 7.046], [2.646, 0.273, 6.096], [4.693, 6.396, 9.127], [8.929, 6.841, 1.612], [0.693, 2.034, 7.684], [0.025, 9.262, 8.138], [4.375, 7.439, 0.874], [4.297, 5.935, 3.842], [0.494, 8.075, 3.035], [0.936, 9.688, 5.234], [7.693, 0.461, 8.245], [9.324, 9.559, 2.242], [11.019, 0.026, 3.069], [3.708, 1.704, 0.619], [0.862, 6.94, 5.744], [6.939, 7.637, 0.282], [1.257, 2.951, 2.336], [9.63, 6.569, 7.373], [9.768, 10.27, 10.839], [10.757, 1.665, 0.598], [5.796, 9.322, 2.274], [2.932, 4.256, 8.913], [5.897, 5.047, 0.107], [2.625, 0.591, 2.761], [4.731, 0.727, 4.135], [5.071, 9.302, 9.691], [10.419, 5.28, 3.384], [2.051, 4.742, 4.517], [8.324, 5.738, 10.18], [7.181, 9.995, 0.038], [3.407, 9.012, 3.682], [2.007, 7.509, 9.453], [2.168, 10.382, 9.236], [3.609, 2.973, 5.887], [5.823, 0.984, 10.037], [8.11, 5.428, 5.022]], "Sn": [[0.515, 3.599, 4.015], [6.3, 6.292, 4.369], [10.966, 6.572, 1.75], [0.863, 8.989, 10.108], [4.37, 1.174, 6.451], [10.296, 9.371, 4.053], [3.841, 0.375, 10.062], [10.168, 5.994, 5.448], [7.449, 3.46, 5.756], [9.502, 8.545, 7.025], [7.223, 0.954, 0.413], [8.754, 8.621, 0.586], [1.629, 4.14, 0.855], [1.736, 9.962, 7.164], [5.267, 9.76, 4.354], [6.931, 2.275, 8.65], [7.609, 10.952, 6.297]], "W": [[0.953, 3.492, 8.663], [4.388, 4.795, 9.777], [7.473, 5.629, 0.685], [3.708, 4.656, 5.243], [4.144, 1.58, 2.425], [10.441, 0.101, 1.312], [5.388, 8.839, 0.609]], "Zn": [[2.52, 9.785, 2.105], [3.746, 5.996, 2.021], [3.795, 8.108, 8.776], [8.532, 4.541, 3.167], [9.705, 3.306, 0.011], [1.63, 0.393, 4.41], [9.043, 5.147, 8.51], [10.372, 1.986, 6.295], [6.783, 9.961, 9.009], [7.507, 1.193, 3.415], [1.979, 8.007, 4.579], [1.812, 6.701, 7.467]]}}, "structure_relaxed_by_dft": {"cubic_cell_side_angstrom": 11.034, "positions_angstrom": {"O": [[6.129, 2.09, 6.673], [9.514, 10.232, 5.845], [3.766, 1.341, 8.337], [4.012, 3.215, 3.103], [7.522, 3.018, 3.803], [8.337, 4.114, 1.277], [1.84, 5.931, 1.813], [3.575, 4.657, 0.425], [3.47, 5.71, 6.613], [5.705, 4.614, 5.403], [0.603, 1.857, 4.893], [7.191, 10.587, 4.331], [8.643, 0.925, 1.759], [8.549, 1.683, 5.901], [1.507, 2.87, 10.307], [5.444, 3.616, 8.933], [1.019, 10.037, 0.824], [10.302, 3.763, 9.177], [5.957, 1.289, 1.958], [10.231, 3.954, 5.571], [3.943, 10.173, 0.639], [5.47, 10.476, 6.351], [6.636, 5.858, 2.444], [8.027, 2.378, 10.314], [10.874, 4.845, 0.549], [6.097, 8.055, 5.009], [0.936, 4.887, 7.547], [10.558, 7.757, 11.027], [7.678, 9.051, 7.503], [7.889, 3.82, 7.663], [9.354, 7.812, 5.014], [2.91, 8.394, 7.022], [2.655, 0.252, 6.062], [4.711, 6.402, 9.091], [8.902, 6.814, 1.664], [0.718, 1.964, 7.677], [0.009, 9.234, 8.128], [4.348, 7.432, 0.858], [4.269, 5.958, 3.868], [0.502, 8.052, 3.014], [0.925, 9.657, 5.219], [7.669, 0.46, 8.239], [9.279, 9.54, 2.244], [10.97, 0.042, 3.055], [3.672, 1.768, 0.636], [0.842, 6.936, 5.744], [6.911, 7.616, 0.278], [1.281, 2.929, 2.344], [9.601, 6.543, 7.353], [9.722, 10.229, 10.806], [10.734, 1.66, 0.562], [5.755, 9.314, 2.276], [2.868, 4.301, 8.914], [5.944, 4.981, 0.003], [2.615, 0.585, 2.741], [4.709, 0.741, 4.14], [5.057, 9.262, 9.675], [10.43, 5.258, 3.376], [2.035, 4.744, 4.53], [8.374, 5.791, 10.192], [7.152, 9.983, 0.055], [3.401, 8.993, 3.694], [1.994, 7.466, 9.438], [2.147, 10.361, 9.222], [3.605, 2.978, 5.908], [5.771, 1.015, 10.007], [8.091, 5.415, 4.968]], "Sn": [[0.529, 3.575, 4.016], [6.291, 6.272, 4.342], [10.955, 6.537, 1.736], [0.847, 8.955, 10.076], [4.355, 1.172, 6.431], [10.269, 9.337, 4.036], [3.78, 0.443, 10.059], [10.148, 5.962, 5.436], [7.439, 3.453, 5.738], [9.481, 8.514, 6.99], [7.178, 0.972, 0.406], [8.722, 8.578, 0.601], [1.67, 4.1, 0.85], [1.72, 9.951, 7.148], [5.258, 9.732, 4.341], [6.906, 2.279, 8.619], [7.588, 10.925, 6.291]], "W": [[0.98, 3.455, 8.62], [4.385, 4.797, 9.735], [7.46, 5.613, 0.698], [3.7, 4.66, 5.253], [4.125, 1.605, 2.444], [10.413, 0.099, 1.291], [5.368, 8.835, 0.593]], "Zn": [[2.518, 9.739, 2.099], [3.767, 5.983, 2.029], [3.782, 8.09, 8.742], [8.582, 4.472, 3.166], [9.691, 3.299, 11.03], [1.63, 0.371, 4.382], [9.021, 5.142, 8.519], [10.357, 1.96, 6.299], [6.766, 9.913, 8.987], [7.502, 1.176, 3.401], [1.989, 7.968, 4.574], [1.797, 6.662, 7.463]]}}, "run_times": ["r²SCAN response to a field in our DFT code, 4 runs (99 to 103 atoms): 32 to 36 s each on one H100."]}